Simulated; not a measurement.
{"formula": "Cu2Mn2O7", "space_group": "C2/c", "property": "relaxed structure and formation energy", "method": {"name": "r²SCAN+U (U = 3 eV on Cu and 1.7 eV on Mn)", "program": "dft", "known_error": "On oxides, oxysalts and halides of mono- and divalent Cu in our tests, each left out of the fit of its elements' energies, it missed measured formation enthalpies by 0.02 eV per atom on average. Its competing phases and elements may have used any of our builds. Put on one zero, their energies agreed within 0.13 meV per atom in nine of ten, but about one magnetic run in fifty ended in another state."}, "notes": ["The hull is built from a list of measured and predicted phases of these elements, in the same method. Most of those were relaxed by a learned potential and then loosely by DFT, which in a few left the potential's cell as it was.", "The energies of the metals with a U, and of O₂, F₂ and Cl₂, each have a shift that is fitted to measured formation enthalpies.", "A label such as O1 counts that element's sites, in the structure's order.", "The formation energy is relative to Cu's fitted energy, Mn's fitted energy and O₂'s fitted energy.", "Its gap is called direct or indirect in the zone of the magnetic cell, which is twice as large as the crystal's primitive cell and folds its bands.", "In our tests on ten oxides and oxychlorides of divalent Cu, the gap in r²SCAN with a U missed measured ones by 0.4 eV on average, and was from 1.0 too narrow to 0.4 too wide.", "r²SCAN+U can choose the wrong magnetic order, or give one to a crystal that really has none.", "Where Cu is beyond divalent, the gap and the moments can be false: r²SCAN with a U gave both to LaCuO₃, whose films are paramagnetic metals (Wang et al., arXiv:2504.07369, 2025)."], "caution": "Some of these results are doubtful; see the notes after them.", "values": {"formation_energy_eV_per_atom": -1.066, "energy_above_hull_meV_per_atom": 231, "band_gap_eV": 1.02, "gap_is_direct": true, "least_direct_gap_eV": 1.02, "density_g_per_cm3": 4.25, "volume_Å3_per_atom": 12.41, "magnetic_order": "antiferromagnetic", "kind_of_order_is_decided_in_this_method": true, "net_moment_μB_per_formula_unit": 0.0, "dimensions_of_bonding": 3, "is_polar": false, "nearest_neighbours_Å": {"Mn–O": 1.63, "Cu–O": 1.92}, "neighbours": {"Cu": "5 O (4 at 1.92 to 1.96 and 1 at 2.26 Å) [distorted CuO₅ trigonal bipyramid]", "Mn": "4 O at 1.63 to 1.74 Å [MnO₄ tetrahedron, angles 103 to 114°]", "O1": "2 Mn at 1.74 Å (145° apart)", "O2": "1 Mn at 1.67 Å and 2 Cu at 1.92 and 2.26 Å", "O3": "1 Mn at 1.71 Å and 2 Cu at 1.95 and 1.96 Å", "O4": "1 Mn at 1.63 Å and 1 Cu at 1.92 Å (Mn–O–Cu 146°)"}, "shortest_distances_of_other_pairs_Å": {"Cu–Cu": 2.98, "Cu–Mn": 3.23, "Mn–Mn": 3.31}, "lowest_mixture_of_other_formulas": [{"formula": "MnO2", "space_group": "P4_2/mnm", "share_of_atoms": 0.545, "formation_energy_eV_per_atom": -1.836, "structure_is_from": "the Materials Project"}, {"formula": "CuO", "space_group": "C2/c", "share_of_atoms": 0.364, "formation_energy_eV_per_atom": -0.813, "structure_is_from": "the Materials Project"}, {"formula": "O2", "share_of_atoms": 0.091}], "energy_above_that_mixture_meV_per_atom": 231}, "structure": {"cell": {"a": 7.239, "b": 8.146, "c": 9.927, "beta": 111.17}, "sites": [["Cu", "8f", 0.2074, 0.0704, 0.4908], ["Mn", "8f", 0.2437, 0.2612, 0.7946], ["O", "4e", 0, 0.6751, 0.25], ["O", "8f", 0.1276, 0.0827, 0.1063], ["O", "8f", 0.2177, 0.2538, 0.3654], ["O", "8f", 0.295, 0.0895, 0.8854]], "relaxed_in": "r²SCAN+U (U = 3 eV on Cu and 1.7 eV on Mn)", "before_relaxation": {"source": "a guess, made by putting other elements into another crystal's structure, and relaxing or resizing it with learned potentials", "space_group": "C2/c", "cell": {"a": 7.647, "b": 7.922, "c": 9.954, "beta": 109.8}, "sites": [["Cu", "8f", 0.1826, 0.0731, 0.4834], ["Mn", "8f", 0.2234, 0.2727, 0.7888], ["O", "4e", 0, 0.6415, 0.25], ["O", "8f", 0.1238, 0.0923, 0.1023], ["O", "8f", 0.2323, 0.2558, 0.3678], ["O", "8f", 0.2423, 0.0877, 0.8661]]}}, "notes_on_the_results": {"notes": ["DFT reaches this structure both by itself and after a learned potential has taken the relaxation's first steps. No distortion of lower symmetry was looked for, except any that an order of spins or orbitals brings, so the crystal may be unstable against one.", "Through its 5 O, Cu shares edges with 2 Cu, and corners with 5 Mn. Through its 4 O, Mn shares corners with 5 Cu and 1 Mn (Mn–O–Mn 145°).", "Another structure of this formula, one built by analogy in space group Fdd2, lies 3 meV per atom below the crystal, which counts as a tie, and its volume is about 5% smaller.", "Occupations of the d shells' natural orbitals, out of 1 for each spin, with U = 3 eV on Cu and 1.7 eV on Mn: Cu, majority 0.99 × 3, 0.98 × 2 and minority 0.99 × 2, 0.98 × 2, 0.38; Mn, majority 0.98, 0.97, 0.50, 0.49, 0.44 and minority 0.39 × 2, 0.36, 0.28, 0.26.", "The electrons with a U may settle in several states, and this is the lowest that a search found in this cell."]}, "run_times": {"relaxation_and_ground_state": ["The learned potential PET-OMat, first guess at the structure, which DFT may not use (22 atoms): 11 s on 4 vCPUs (AMD EPYC).", "r²SCAN+U single point, 5 runs (22 atoms): from 11 s (45 k-points, light settings) to 22 s (30 k-points, spin-polarised) on 4 vCPUs (AMD EPYC), summing to 93 s.", "r²SCAN+U single point, 73 runs (spin-polarised): from 9 s (22 atoms, 48 k-points, light settings) to 39 s (44 atoms, 72 k-points) on 16 vCPUs (AMD EPYC), summing to 21 min.", "r²SCAN+U search for the lowest filling of the orbitals, 3 runs (spin-polarised, light settings): from 34 s (44 atoms, 6 k-points) to 74 s (22 atoms, 9 k-points) on 4 vCPUs (AMD EPYC), summing to 3.0 min.", "r²SCAN+U relaxation, 7 runs (spin-polarised): from 21 s (22 atoms, 30 k-points, 6 steps) to 56 s (44 atoms, 36 k-points, 9 steps) on 16 vCPUs (AMD EPYC), summing to 4.6 min.", "r²SCAN+U single point with band energies, 2 runs (44 atoms, 72 k-points, spin-polarised): 92 s (bands at 87 k-points) and 3.3 min (bands at 44 k-points) on 16 vCPUs (AMD EPYC).", "Together these used 8.5 vCPU-hours."]}}